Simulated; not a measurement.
{"material": "TiC on InGaAs₂(110)", "family": "semiconductors under one contact", "design": {"semiconductor": "InGaAs2", "face": "(110)", "contact": "TiC"}, "name": "TiC on InGaAs₂(110)", "semiconductor": "InGaAs2", "semiconductor_face": "(110)", "contact": "TiC", "contact_structure": "rock salt", "contact_space_group": "Fm-3m", "spin": "none, so any magnetic order is left out", "terminating_element": null, "segregated_element": null, "method": "Periodic cells of alternating semiconductor and contact, each with two interfaces and its own orientation of the contact, which takes the strain. The learned potential PET-MAD chose each cell's endings and arrangement. Our DFT code then relaxed all but the semiconductor's middle in r²SCAN (PAW, 480 eV). A barrier joins r²SCAN's Fermi level to the bulk's HSE06 band edges through the electrostatic potential in that middle, with spin–orbit coupling in the valence edge. It and the interface energy are means of the cell's two interfaces. The interface energy is against the bulk semiconductor and the strained contact, whose strain energy is the learned potential's, at the chemical potentials given, which are in the middle of any range that is left free, and against the pure element for any added atoms. That with no reservoir has each cell at the potentials that favour it least, of those that the two crystals allow with the difference between the two mixed elements held as given. A relaxation has settled once its forces are under 0.12 eV/Å and the next step promises under 0.03 eV, or once they are under 0.35 eV/Å and two steps have gained under 0.03 eV.", "check_against_measurements": {"summary": "The calculated electron barriers were compared with 84 published values, for cleanly laid metals and a few silicides on 16 semiconductors, and their difference between two semiconductors under one contact was 0.42 eV off (root mean square), or 0.38 eV without two partly finished cases. Diamond, SiC, GaN and ZnO were then set aside, as their barriers had been 0.6 to 1.2 eV off in separate checks of changing the contact, and on the other eleven it was 0.30 eV off, against 0.58 eV for predicting none, with barriers that were 0.16 eV too low on average, and nearly 0.4 eV on ZnS, ZnTe and CdTe. The difference between two contacts on one III–V crystal was worse than predicting none, and so was that between two nitrides or other such compounds on Si or Ge. On Ge, counting a later comparison, six of the seven contacts that were calculated under 0.35 eV measure 0.49 to 0.60. The ordered alloys, InAs, GaSb, AlSb, AlP, BP, BAs, BeTe, CdSe, the polar faces of CdS, compound contacts on any of these but Si and Ge, hole barriers, interface energies and the effect of changing the face are unchecked.", "properties": {"electron barrier": {"bar": "missed, with an error in a change of 0.42 eV, against a bar of 0.40 and 1.50 for predicting no change, once two partly finished cases are counted", "least_change_taken_as_resolved": "0.45 eV"}}, "failed": {"a barrier's change between two contacts on one III–V crystal": "an error in a change of 0.22 eV, against a bar of 0.40 and 0.17 for predicting no change", "a barrier's change between two nitrides or other such compounds on Si or Ge": "an error in a change of 0.36 eV, against a bar of 0.40 and 0.26 for predicting no change"}}, "notes": ["arsenic's chemical potential is against its layers as r²SCAN relaxed them, which lie much further apart than in grey arsenic", "every interface is clean and at 0 K; the search lets the outer 3 to 4 Å of each crystal mix, which for a reactive metal can take up most or all of the contact, as that may be only 11 Å thick", "the search is short and can miss the lowest arrangement, and the barriers have no image lowering or band bending", "the k-mesh is shifted to leave out the zone's centre, so states at a band's very edge aren't sampled; a negative barrier means that the Fermi level lies in the band, and its size is rough", "VASP supplied the band edges' small steps from the k-mesh to the true extrema, and the spin–orbit shift", "the two mixed elements' chemical potentials differ as the energies of formation of InAs and GaAs do, or as nearly as the contact allows", "InGaAs₂ is an ordered crystal, which stands for the alloy with equal parts"], "caution": "Some of these results are doubtful; see the notes after them.", "electron_barrier_eV": -0.18, "hole_barrier_eV": 0.69, "hse06_band_gap_eV": 0.52, "interface_energy_J_per_m2": 0.85, "interface_energy_with_no_reservoir_J_per_m2": 2.01, "values_are": "means over the cells", "cells_without_a_result": 0, "barrier_standard_error_eV": 0.09, "barrier_standard_error_is": "from the difference between a cell's two interfaces", "chemical_potentials_against_the_elements_eV": {"In": -0.36, "Ga": -0.49, "As": -0.36, "Ti": -1.04, "C": -1.04}, "cells": [{"contact_face": "(111)", "contact_strains_percent": [4.5, -3.3], "area_angstrom2": 98.4, "formula": "C60As44Ga22In24Ti72", "electron_barrier_eV": -0.12, "hole_barrier_eV": 0.64, "interface_energy_J_per_m2": 0.68, "rough_electron_barriers_at_the_semiconductors_upper_and_lower_faces_from_the_field_in_its_middle_eV": [-0.21, -0.03], "k_mesh": [4, 2, 1], "largest_force_eV_per_angstrom": 0.052, "relaxation_settled": true, "thickest_mixed_layer_angstrom": 0.0, "contact_atoms": 132, "contact_atoms_over_3.6_angstrom_from_the_semiconductors": 89, "structure_from_the_learned_potential": {"lattice_angstrom": [[0.0, 5.92, 0.0], [-16.617, 0.0, 0.0], [-3.398, -1.409, 36.948]], "species": ["Ti", "Ti", "Ti", "Ti", "Ti", "Ti", "Ti", "Ti", "Ti", "Ti", "Ti", "Ti", "C", "C", "C", "C", "C", "C", "C", "C", "C", "C", "C", "C", "Ti", "Ti", "Ti", "Ti", "Ti", "Ti", "Ti", "Ti", "Ti", "Ti", "Ti", "Ti", "As", "As", "As", "As", "As", "As", "Ga", "Ga", "In", "In", "In", "In", "Ga", "Ga", "Ga", "Ga", "As", "As", "As", "As", "As", "In", "As", "In", "As", "In", "As", "In", "Ga", "As", "Ga", "As", "Ga", "As", "Ga", "As", "As", "In", "As", "In", "As", "In", "As", "In", "Ga", "As", "Ga", "As", "Ga", "As", "Ga", "As", "As", "In", "As", "In", "As", "In", "As", "In", "Ga", "As", "Ga", "As", "Ga", "As", "Ga", "As", "As", "As", "In", "In", "As", "As", "In", "In", "Ga", "Ga", "Ga", "Ga", "In", "In", "In", "In", "As", "As", "As", "As", "As", "As", "Ti", "Ti", "Ti", "Ti", "Ti", "Ti", "Ti", "Ti", "Ti", "Ti", "Ti", "Ti", "C", "C", "C", "C", "C", "C", "C", "C", "C", "C", "C", "C", "Ti", "Ti", "Ti", "Ti", "Ti", "Ti", "Ti", "Ti", "Ti", "Ti", "Ti", "Ti", "C", "C", "C", "C", "C", "C", "C", "C", "C", "C", "C", "C", "Ti", "Ti", "Ti", "Ti", "Ti", "Ti", "Ti", "Ti", "Ti", "Ti", "Ti", "Ti", "C", "C", "C", "C", "C", "C", "C", "C", "C", "C", "C", "C", "Ti", "Ti", "Ti", "Ti", "Ti", "Ti", "Ti", "Ti", "Ti", "Ti", "Ti", "Ti", "C", "C", "C", "C", "C", "C", "C", "C", "C", "C", "C", "C"], "cartesian_positions_angstrom": [[-10.349, 4.496, -14.532], [-7.577, 3.003, -14.524], [-7.576, 5.969, -14.52], [-4.814, 4.48, -14.499], [-10.346, 1.532, -14.518], [-2.033, 5.963, -14.48], [-13.116, 5.973, -14.502], [-13.118, 3.015, -14.503], [-2.031, 2.996, -14.473], [-4.812, 1.518, -14.482], [-15.882, 4.49, -14.457], [-15.883, 1.528, -14.452], [-9.447, 5.975, -13.194], [-9.431, 2.997, -13.186], [-6.674, 4.494, -13.172], [-12.196, 1.542, -13.172], [-3.92, 5.95, -13.133], [-3.929, 2.969, -13.139], [-6.668, 1.522, -13.151], [-12.214, 4.511, -13.155], [-1.127, 4.483, -13.109], [-1.133, 1.534, -13.091], [-14.978, 3.008, -13.092], [-14.983, 5.97, -13.085], [-8.527, 4.482, -12.136], [-3.009, 4.452, -12.105], [-11.267, 3.051, -12.116], [-8.483, 1.525, -12.109], [-5.761, 5.949, -12.072], [-5.78, 3.035, -12.091], [-11.246, 5.989, -12.079], [-2.974, 1.491, -12.06], [-13.958, 1.53, -12.064], [-0.195, 3.026, -12.032], [-0.225, 5.965, -12.013], [-14.007, 4.496, -12.04], [-2.145, 5.787, -10.109], [-7.636, 2.986, -10.119], [-10.249, 4.617, -10.11], [-12.973, 3.066, -10.052], [-13.005, 5.824, -9.995], [-16.49, 4.738, -9.664], [-7.75, 5.504, -9.741], [-4.566, 4.745, -9.7], [-10.277, 1.847, -9.711], [-15.452, 1.862, -9.668], [-2.066, 2.745, -9.574], [-5.232, 1.764, -9.626], [-4.182, 5.704, -7.319], [-8.159, 5.894, -7.299], [-0.073, 5.909, -7.182], [-12.546, 6.028, -7.299], [-2.135, 1.361, -7.274], [-14.692, 1.361, -7.224], [-10.352, 1.265, -7.225], [-6.071, 1.335, -7.168], [-12.462, 4.557, -5.193], [-14.54, 2.96, -5.193], [-8.308, 4.557, -5.193], [-10.385, 2.96, -5.193], [-4.154, 4.557, -5.193], [-6.231, 2.96, -5.193], [-16.617, 4.557, -5.193], [-2.077, 2.96, -5.193], [-12.462, 0.0, -3.116], [-14.54, 1.363, -3.116], [-8.308, 0.0, -3.116], [-10.385, 1.363, -3.116], [-4.154, 0.0, -3.116], [-6.231, 1.363, -3.116], [-16.617, 0.0, -3.116], [-2.077, 1.363, -3.116], [-12.462, 4.557, -1.038], [-14.54, 2.96, -1.038], [-8.308, 4.557, -1.038], [-10.385, 2.96, -1.038], [-4.154, 4.557, -1.038], [-6.231, 2.96, -1.038], [-16.617, 4.557, -1.038], [-2.077, 2.96, -1.038], [-12.462, 0.0, 1.038], [-14.54, 1.363, 1.038], [-8.308, 0.0, 1.038], [-10.385, 1.363, 1.038], [-4.154, 0.0, 1.038], [-6.231, 1.363, 1.038], [-16.617, 0.0, 1.038], [-2.077, 1.363, 1.038], [-12.462, 4.557, 3.116], [-14.54, 2.96, 3.116], [-8.308, 4.557, 3.116], [-10.385, 2.96, 3.116], [-4.154, 4.557, 3.116], [-6.231, 2.96, 3.116], [-16.617, 4.557, 3.116], [-2.077, 2.96, 3.116], [-12.462, 0.0, 5.193], [-14.54, 1.363, 5.193], [-8.308, 0.0, 5.193], [-10.385, 1.363, 5.193], [-4.154, 0.0, 5.193], [-6.231, 1.363, 5.193], [-16.617, 0.0, 5.193], [-2.077, 1.363, 5.193], [-12.454, 4.338, 6.942], [-4.178, 4.398, 6.998], [-2.022, 2.922, 7.371], [-14.626, 2.893, 7.382], [-8.29, 4.343, 7.253], [-16.617, 4.622, 7.465], [-10.398, 2.756, 7.365], [-6.193, 2.743, 7.383], [-12.146, 5.604, 8.903], [-4.457, 5.81, 8.884], [-8.263, 4.936, 9.618], [-0.052, 5.208, 9.984], [-11.051, 1.846, 10.061], [-2.593, 2.807, 10.128], [-14.072, 2.774, 10.136], [-5.746, 1.847, 10.153], [-2.636, 5.847, 10.556], [-13.916, 5.828, 10.565], [-8.43, 1.249, 10.544], [-10.607, 4.518, 10.531], [-16.637, 1.794, 10.568], [-5.827, 4.52, 10.556], [-15.625, 6.042, 12.527], [-12.842, 4.52, 12.529], [-4.54, 6.036, 12.541], [-10.065, 3.052, 12.602], [-10.052, 6.058, 12.593], [-1.786, 4.539, 12.576], [-12.854, 1.554, 12.56], [-1.771, 1.568, 12.582], [-7.287, 4.599, 12.646], [-4.56, 3.083, 12.586], [-15.668, 3.075, 12.602], [-7.311, 1.622, 12.727], [-11.89, 3.047, 13.616], [-9.143, 4.56, 13.648], [-11.904, 6.009, 13.609], [-14.694, 1.587, 13.616], [-3.612, 4.558, 13.633], [-0.842, 6.013, 13.634], [-14.668, 4.552, 13.622], [-3.621, 1.591, 13.639], [-6.37, 6.04, 13.68], [-0.846, 3.058, 13.665], [-6.367, 3.119, 13.695], [-9.141, 1.6, 13.736], [-11.014, 4.549, 14.993], [-13.776, 3.065, 14.977], [-11.006, 1.589, 15.001], [-13.781, 6.022, 14.982], [-2.703, 3.07, 15.0], [-2.708, 6.031, 15.003], [-16.552, 4.552, 14.996], [-5.451, 1.603, 15.025], [-16.552, 1.584, 15.003], [-5.458, 4.566, 15.029], [-8.25, 3.089, 15.05], [-8.252, 6.04, 15.053], [-12.845, 1.588, 16.194], [-12.844, 4.547, 16.19], [-15.611, 3.067, 16.197], [-1.765, 1.591, 16.21], [-15.609, 6.027, 16.198], [-1.765, 4.552, 16.208], [-4.526, 3.077, 16.227], [-7.298, 1.599, 16.237], [-4.523, 6.041, 16.226], [-7.294, 4.56, 16.24], [-10.079, 3.074, 16.22], [-10.077, 6.028, 16.219], [-14.691, 4.551, 17.464], [-14.69, 1.592, 17.465], [-0.846, 6.034, 17.481], [-3.607, 4.557, 17.495], [-0.844, 3.075, 17.48], [-3.607, 1.599, 17.495], [-6.378, 6.04, 17.501], [-9.154, 4.555, 17.495], [-6.378, 3.078, 17.501], [-9.151, 1.596, 17.496], [-11.922, 6.033, 17.468], [-11.922, 3.073, 17.467], [-13.765, 3.073, 18.713], [-13.766, 6.032, 18.713], [-16.536, 4.554, 18.724], [-2.682, 3.076, 18.741], [-16.536, 1.594, 18.724], [-2.683, 6.036, 18.741], [-5.447, 4.556, 18.748], [-8.22, 3.073, 18.74], [-5.447, 1.596, 18.748], [-8.22, 6.033, 18.741], [-10.995, 4.552, 18.721], [-10.994, 1.592, 18.72], [-15.606, 6.039, 19.965], [-15.607, 3.078, 19.963], [-1.761, 1.599, 19.991], [-4.521, 6.037, 19.997], [-1.76, 4.559, 19.991], [-4.522, 3.077, 19.998], [-7.289, 1.594, 19.993], [-10.061, 6.034, 19.969], [-7.29, 4.555, 19.989], [-10.064, 3.074, 19.969], [-12.835, 1.597, 19.957], [-12.833, 4.557, 19.956], [-14.69, 4.558, 21.229], [-14.689, 1.6, 21.227], [-0.841, 6.04, 21.256], [-3.6, 4.556, 21.275], [-0.84, 3.08, 21.254], [-3.599, 1.595, 21.274], [-6.367, 6.031, 21.265], [-9.143, 4.55, 21.242], [-6.367, 3.071, 21.263], [-9.142, 1.59, 21.242], [-11.912, 6.036, 21.224], [-11.914, 3.075, 21.224]]}, "structure_relaxed_in_r2scan": {"lattice_angstrom": [[0.0, 5.92, 0.0], [-16.617, 0.0, 0.0], [-3.291, -1.439, 36.766]], "species": ["Ti", "Ti", "Ti", "Ti", "Ti", "Ti", "Ti", "Ti", "Ti", "Ti", "Ti", "Ti", "C", "C", "C", "C", "C", "C", "C", "C", "C", "C", "C", "C", "Ti", "Ti", "Ti", "Ti", "Ti", "Ti", "Ti", "Ti", "Ti", "Ti", "Ti", "Ti", "As", "As", "As", "As", "As", "As", "Ga", "Ga", "In", "In", "In", "In", "Ga", "Ga", "Ga", "Ga", "As", "As", "As", "As", "As", "In", "As", "In", "As", "In", "As", "In", "Ga", "As", "Ga", "As", "Ga", "As", "Ga", "As", "As", "In", "As", "In", "As", "In", "As", "In", "Ga", "As", "Ga", "As", "Ga", "As", "Ga", "As", "As", "In", "As", "In", "As", "In", "As", "In", "Ga", "As", "Ga", "As", "Ga", "As", "Ga", "As", "As", "As", "In", "In", "As", "As", "In", "In", "Ga", "Ga", "Ga", "Ga", "In", "In", "In", "In", "As", "As", "As", "As", "As", "As", "Ti", "Ti", "Ti", "Ti", "Ti", "Ti", "Ti", "Ti", "Ti", "Ti", "Ti", "Ti", "C", "C", "C", "C", "C", "C", "C", "C", "C", "C", "C", "C", "Ti", "Ti", "Ti", "Ti", "Ti", "Ti", "Ti", "Ti", "Ti", "Ti", "Ti", "Ti", "C", "C", "C", "C", "C", "C", "C", "C", "C", "C", "C", "C", "Ti", "Ti", "Ti", "Ti", "Ti", "Ti", "Ti", "Ti", "Ti", "Ti", "Ti", "Ti", "C", "C", "C", "C", "C", "C", "C", "C", "C", "C", "C", "C", "Ti", "Ti", "Ti", "Ti", "Ti", "Ti", "Ti", "Ti", "Ti", "Ti", "Ti", "Ti", "C", "C", "C", "C", "C", "C", "C", "C", "C", "C", "C", "C"], "cartesian_positions_angstrom": [[-10.42, 4.51, -14.47], [-7.652, 3.023, -14.471], [-7.647, 5.984, -14.476], [-4.882, 4.498, -14.447], [-10.41, 1.547, -14.466], [-2.095, 5.981, -14.424], [-13.185, 5.984, -14.433], [-13.184, 3.031, -14.432], [-2.105, 3.014, -14.417], [-4.886, 1.541, -14.438], [-15.947, 4.509, -14.385], [-15.939, 1.551, -14.388], [-9.526, 5.987, -13.141], [-9.495, 3.015, -13.139], [-6.743, 4.511, -13.125], [-12.267, 1.559, -13.111], [-3.997, 5.969, -13.079], [-4.008, 2.997, -13.092], [-6.751, 1.545, -13.11], [-12.274, 4.52, -13.103], [-1.201, 4.506, -13.057], [-1.22, 1.557, -13.036], [-15.052, 3.024, -13.04], [-15.048, 5.986, -13.03], [-8.578, 4.499, -12.086], [-3.07, 4.472, -12.045], [-11.326, 3.055, -12.06], [-8.55, 1.536, -12.052], [-5.839, 5.974, -12.015], [-5.846, 3.052, -12.033], [-11.302, 5.996, -12.022], [-3.05, 1.508, -11.999], [-14.009, 1.541, -11.992], [-0.254, 3.052, -11.96], [-0.283, 6.0, -11.953], [-14.089, 4.503, -11.944], [-2.293, 5.809, -10.036], [-7.631, 2.976, -10.058], [-10.226, 4.715, -10.021], [-12.965, 3.028, -9.978], [-13.037, 5.798, -9.949], [-16.279, 4.726, -9.767], [-7.596, 5.558, -9.777], [-4.744, 4.717, -9.716], [-10.273, 1.872, -9.685], [-15.594, 1.855, -9.66], [-2.08, 2.795, -9.584], [-5.129, 1.779, -9.634], [-4.236, 5.69, -7.341], [-8.137, 5.88, -7.353], [-0.08, 5.943, -7.159], [-12.552, 6.035, -7.291], [-2.157, 1.364, -7.288], [-14.699, 1.379, -7.243], [-10.345, 1.241, -7.202], [-6.077, 1.377, -7.192], [-12.462, 4.557, -5.193], [-14.54, 2.96, -5.193], [-8.308, 4.557, -5.193], [-10.385, 2.96, -5.193], [-4.154, 4.557, -5.193], [-6.231, 2.96, -5.193], [-16.617, 4.557, -5.193], [-2.077, 2.96, -5.193], [-12.462, 0.0, -3.116], [-14.54, 1.363, -3.116], [-8.308, 0.0, -3.116], [-10.385, 1.363, -3.116], [-4.154, 0.0, -3.116], [-6.231, 1.363, -3.116], [-16.617, 0.0, -3.116], [-2.077, 1.363, -3.116], [-12.462, 4.557, -1.038], [-14.54, 2.96, -1.038], [-8.308, 4.557, -1.038], [-10.385, 2.96, -1.038], [-4.154, 4.557, -1.038], [-6.231, 2.96, -1.038], [-16.617, 4.557, -1.038], [-2.077, 2.96, -1.038], [-12.462, 0.0, 1.038], [-14.54, 1.363, 1.038], [-8.308, 0.0, 1.038], [-10.385, 1.363, 1.038], [-4.154, 0.0, 1.038], [-6.231, 1.363, 1.038], [-16.617, 0.0, 1.038], [-2.077, 1.363, 1.038], [-12.462, 4.557, 3.116], [-14.54, 2.96, 3.116], [-8.308, 4.557, 3.116], [-10.385, 2.96, 3.116], [-4.154, 4.557, 3.116], [-6.231, 2.96, 3.116], [-16.617, 4.557, 3.116], [-2.077, 2.96, 3.116], [-12.462, 0.0, 5.193], [-14.54, 1.363, 5.193], [-8.308, 0.0, 5.193], [-10.385, 1.363, 5.193], [-4.154, 0.0, 5.193], [-6.231, 1.363, 5.193], [-16.617, 0.0, 5.193], [-2.077, 1.363, 5.193], [-12.467, 4.26, 6.851], [-4.207, 4.371, 6.966], [-2.028, 2.916, 7.383], [-14.654, 2.865, 7.401], [-8.343, 4.416, 7.442], [-16.622, 4.636, 7.448], [-10.361, 2.746, 7.384], [-6.286, 2.773, 7.4], [-12.238, 5.643, 8.744], [-4.356, 5.79, 8.863], [-8.345, 4.563, 9.973], [0.012, 5.15, 10.042], [-11.062, 1.752, 10.04], [-2.69, 2.805, 10.107], [-14.002, 2.783, 10.118], [-5.732, 1.757, 10.096], [-2.551, 5.856, 10.527], [-13.917, 5.832, 10.522], [-8.429, 1.135, 10.461], [-10.939, 4.512, 10.521], [-16.64, 1.877, 10.477], [-5.656, 4.443, 10.525], [-15.583, 6.038, 12.485], [-12.798, 4.519, 12.491], [-4.493, 6.027, 12.49], [-9.988, 3.057, 12.486], [-10.021, 6.058, 12.504], [-1.724, 4.524, 12.522], [-12.813, 1.551, 12.505], [-1.74, 1.562, 12.532], [-7.25, 4.574, 12.536], [-4.509, 3.061, 12.524], [-15.629, 3.078, 12.538], [-7.268, 1.615, 12.616], [-11.831, 3.049, 13.552], [-9.106, 4.562, 13.57], [-11.869, 6.01, 13.568], [-14.645, 1.588, 13.567], [-3.56, 4.545, 13.584], [-0.802, 6.009, 13.591], [-14.64, 4.551, 13.587], [-3.561, 1.575, 13.598], [-6.327, 6.034, 13.602], [-0.782, 3.046, 13.614], [-6.316, 3.102, 13.623], [-9.073, 1.598, 13.64], [-10.956, 4.541, 14.912], [-13.737, 3.066, 14.924], [-10.965, 1.586, 14.928], [-13.735, 6.018, 14.927], [-2.663, 3.061, 14.945], [-2.662, 6.019, 14.944], [-16.501, 4.546, 14.945], [-5.404, 1.594, 14.954], [-16.512, 1.578, 14.946], [-5.415, 4.556, 14.952], [-8.192, 3.08, 14.959], [-8.202, 6.031, 14.959], [-12.788, 1.584, 16.115], [-12.794, 4.542, 16.113], [-15.564, 3.062, 16.126], [-1.718, 1.583, 16.14], [-15.559, 6.022, 16.123], [-1.716, 4.544, 16.135], [-4.48, 3.066, 16.149], [-7.254, 1.593, 16.146], [-4.477, 6.031, 16.146], [-7.243, 4.554, 16.141], [-10.022, 3.068, 16.124], [-10.021, 6.025, 16.123], [-14.648, 4.543, 17.391], [-14.648, 1.585, 17.387], [-0.81, 6.025, 17.408], [-3.571, 4.546, 17.413], [-0.805, 3.064, 17.405], [-3.567, 1.588, 17.412], [-6.333, 6.031, 17.408], [-9.108, 4.547, 17.399], [-6.331, 3.068, 17.406], [-9.104, 1.588, 17.398], [-11.877, 6.023, 17.379], [-11.876, 3.066, 17.38], [-13.72, 3.065, 18.618], [-13.722, 6.025, 18.62], [-16.494, 4.546, 18.636], [-2.641, 3.067, 18.652], [-16.494, 1.584, 18.636], [-2.642, 6.027, 18.652], [-5.406, 4.548, 18.65], [-8.176, 3.067, 18.636], [-5.406, 1.587, 18.65], [-8.175, 6.026, 18.636], [-10.945, 4.545, 18.615], [-10.949, 1.586, 18.621], [-15.569, 6.027, 19.864], [-15.566, 3.066, 19.864], [-1.724, 1.587, 19.891], [-4.478, 6.026, 19.891], [-1.72, 4.547, 19.89], [-4.478, 3.065, 19.894], [-7.246, 1.585, 19.875], [-10.019, 6.025, 19.856], [-7.244, 4.545, 19.874], [-10.021, 3.064, 19.855], [-12.792, 1.585, 19.846], [-12.794, 4.547, 19.846], [-14.65, 4.547, 21.121], [-14.655, 1.586, 21.123], [-0.806, 6.027, 21.152], [-3.568, 4.548, 21.172], [-0.804, 3.072, 21.159], [-3.563, 1.584, 21.166], [-6.332, 6.025, 21.152], [-9.11, 4.543, 21.127], [-6.332, 3.065, 21.151], [-9.102, 1.58, 21.124], [-11.876, 6.025, 21.107], [-11.877, 3.068, 21.109]]}}, {"contact_face": "(110)", "contact_strains_percent": [-3.3, -4.0], "area_angstrom2": 49.2, "formula": "C24As26Ga12In12Ti32", "electron_barrier_eV": -0.12, "hole_barrier_eV": 0.63, "interface_energy_J_per_m2": 0.55, "rough_electron_barriers_at_the_semiconductors_upper_and_lower_faces_from_the_field_in_its_middle_eV": [0.13, -0.36], "k_mesh": [4, 4, 1], "largest_force_eV_per_angstrom": 0.084, "relaxation_settled": true, "thickest_mixed_layer_angstrom": 0.0, "contact_atoms": 56, "contact_atoms_over_3.6_angstrom_from_the_semiconductors": 32, "structure_from_the_learned_potential": {"lattice_angstrom": [[4.154, 5.92, 0.0], [-4.154, 5.92, 0.0], [-2.399, 2.223, 37.659]], "species": ["C", "C", "C", "C", "Ti", "Ti", "Ti", "Ti", "Ti", "Ti", "Ti", "Ti", "C", "C", "C", "C", "Ti", "Ti", "Ti", "Ti", "As", "As", "Ga", "Ga", "As", "As", "In", "In", "Ga", "Ga", "As", "As", "As", "In", "As", "In", "Ga", "As", "Ga", "As", "As", "In", "As", "In", "Ga", "As", "Ga", "As", "As", "In", "As", "In", "Ga", "As", "Ga", "As", "As", "As", "In", "In", "Ga", "Ga", "As", "As", "In", "As", "In", "As", "As", "As", "Ti", "Ti", "Ti", "Ti", "C", "C", "C", "C", "Ti", "Ti", "Ti", "Ti", "Ti", "Ti", "Ti", "Ti", "C", "C", "C", "C", "Ti", "Ti", "Ti", "Ti", "C", "C", "C", "C", "Ti", "Ti", "Ti", "Ti", "C", "C", "C", "C"], "cartesian_positions_angstrom": [[0.912, 3.488, -15.777], [0.912, 9.408, -15.777], [-3.243, 6.447, -15.774], [0.911, 6.447, -15.774], [-1.165, 6.444, -15.777], [2.989, 6.444, -15.776], [-1.165, 3.493, -15.772], [-1.165, 9.414, -15.772], [0.927, 2.014, -14.355], [0.9, 4.962, -14.348], [-3.254, 4.962, -14.348], [0.927, 7.934, -14.355], [-1.151, 7.933, -14.166], [-1.151, 2.013, -14.166], [-1.182, 4.961, -14.149], [2.973, 4.961, -14.148], [-1.169, 6.453, -12.734], [2.985, 6.453, -12.733], [-1.157, 9.407, -12.679], [-1.157, 3.486, -12.679], [0.954, 1.884, -11.626], [0.953, 7.804, -11.626], [0.915, 5.071, -11.572], [-3.239, 5.071, -11.572], [-0.036, 10.501, -9.31], [-0.036, 4.581, -9.31], [2.011, 8.893, -9.319], [-2.143, 8.893, -9.318], [0.018, 11.85, -7.24], [0.018, 5.93, -7.24], [2.1, 7.266, -7.29], [-2.054, 7.266, -7.29], [0.0, 10.478, -5.193], [-2.077, 8.88, -5.193], [0.0, 4.557, -5.193], [-2.077, 2.96, -5.193], [-4.154, 5.92, -3.116], [-2.077, 7.283, -3.116], [0.0, 5.92, -3.116], [2.077, 7.283, -3.116], [0.0, 10.478, -1.038], [-2.077, 8.88, -1.038], [0.0, 4.557, -1.038], [-2.077, 2.96, -1.038], [-4.154, 5.92, 1.038], [-2.077, 7.283, 1.038], [0.0, 5.92, 1.038], [2.077, 7.283, 1.038], [0.0, 10.478, 3.116], [-2.077, 8.88, 3.116], [0.0, 4.557, 3.116], [-2.077, 2.96, 3.116], [-4.154, 5.92, 5.193], [-2.077, 7.283, 5.193], [0.0, 5.92, 5.193], [2.077, 7.283, 5.193], [0.047, 4.51, 7.182], [-0.043, 10.462, 7.269], [2.065, 8.924, 7.256], [-2.059, 8.74, 7.401], [-0.026, 6.02, 9.091], [0.061, 11.86, 9.313], [2.114, 7.326, 9.361], [-2.051, 7.336, 9.67], [0.914, 4.367, 11.002], [-0.446, 10.143, 11.196], [1.72, 8.513, 11.707], [0.648, 2.614, 12.983], [0.587, 6.33, 13.163], [0.632, 11.05, 13.23], [-1.21, 4.219, 14.048], [2.42, 4.29, 14.062], [-1.686, 7.125, 14.111], [2.901, 7.146, 14.118], [-1.469, 8.671, 15.443], [-1.493, 2.749, 15.462], [-1.497, 5.699, 15.56], [2.658, 5.701, 15.583], [0.591, 8.692, 15.666], [0.598, 2.761, 15.754], [0.588, 5.743, 15.768], [-3.577, 5.688, 15.797], [-1.482, 4.23, 17.163], [-1.488, 7.194, 17.167], [2.665, 7.195, 17.165], [2.661, 4.23, 17.169], [0.588, 7.226, 17.143], [0.588, 10.118, 17.151], [0.589, 4.234, 17.177], [0.59, 1.27, 17.179], [0.59, 2.752, 18.764], [0.589, 5.715, 18.767], [0.59, 8.671, 18.757], [-3.564, 5.706, 18.77], [2.666, 5.71, 18.724], [-1.489, 2.75, 18.728], [-1.487, 5.71, 18.722], [-1.487, 8.669, 18.728], [-1.486, 4.231, 20.284], [-1.487, 7.192, 20.28], [2.667, 4.231, 20.284], [2.666, 7.192, 20.28], [0.589, 7.19, 20.32], [0.59, 10.15, 20.321], [0.589, 1.268, 20.319], [0.59, 4.232, 20.32]]}, "structure_relaxed_in_r2scan": {"lattice_angstrom": [[4.154, 5.92, 0.0], [-4.154, 5.92, 0.0], [-2.387, 2.194, 37.69]], "species": ["C", "C", "C", "C", "Ti", "Ti", "Ti", "Ti", "Ti", "Ti", "Ti", "Ti", "C", "C", "C", "C", "Ti", "Ti", "Ti", "Ti", "As", "As", "Ga", "Ga", "As", "As", "In", "In", "Ga", "Ga", "As", "As", "As", "In", "As", "In", "Ga", "As", "Ga", "As", "As", "In", "As", "In", "Ga", "As", "Ga", "As", "As", "In", "As", "In", "Ga", "As", "Ga", "As", "As", "As", "In", "In", "Ga", "Ga", "As", "As", "In", "As", "In", "As", "As", "As", "Ti", "Ti", "Ti", "Ti", "C", "C", "C", "C", "Ti", "Ti", "Ti", "Ti", "Ti", "Ti", "Ti", "Ti", "C", "C", "C", "C", "Ti", "Ti", "Ti", "Ti", "C", "C", "C", "C", "Ti", "Ti", "Ti", "Ti", "C", "C", "C", "C"], "cartesian_positions_angstrom": [[0.893, 3.516, -15.792], [0.893, 9.437, -15.792], [-3.26, 6.472, -15.794], [0.895, 6.471, -15.796], [-1.18, 6.47, -15.848], [2.974, 6.47, -15.837], [-1.181, 3.516, -15.836], [-1.18, 9.438, -15.836], [0.915, 2.037, -14.379], [0.881, 4.991, -14.368], [-3.272, 4.99, -14.37], [0.914, 7.956, -14.378], [-1.16, 7.965, -14.184], [-1.162, 2.044, -14.185], [-1.198, 4.988, -14.176], [2.957, 4.986, -14.177], [-1.204, 6.485, -12.768], [2.948, 6.486, -12.76], [-1.194, 9.442, -12.714], [-1.198, 3.514, -12.714], [0.957, 1.887, -11.629], [0.956, 7.806, -11.628], [0.889, 5.128, -11.545], [-3.26, 5.128, -11.544], [0.007, 10.465, -9.272], [0.008, 4.544, -9.271], [2.051, 8.875, -9.289], [-2.104, 8.874, -9.288], [0.027, 11.831, -7.237], [0.029, 5.91, -7.237], [2.109, 7.243, -7.263], [-2.045, 7.241, -7.263], [0.0, 10.478, -5.193], [-2.077, 8.88, -5.193], [0.0, 4.557, -5.193], [-2.077, 2.96, -5.193], [-4.154, 5.92, -3.116], [-2.077, 7.283, -3.116], [0.0, 5.92, -3.116], [2.077, 7.283, -3.116], [0.0, 10.478, -1.038], [-2.077, 8.88, -1.038], [0.0, 4.557, -1.038], [-2.077, 2.96, -1.038], [-4.154, 5.92, 1.038], [-2.077, 7.283, 1.038], [0.0, 5.92, 1.038], [2.077, 7.283, 1.038], [0.0, 10.478, 3.116], [-2.077, 8.88, 3.116], [0.0, 4.557, 3.116], [-2.077, 2.96, 3.116], [-4.154, 5.92, 5.193], [-2.077, 7.283, 5.193], [0.0, 5.92, 5.193], [2.077, 7.283, 5.193], [0.042, 4.51, 7.163], [-0.039, 10.483, 7.261], [2.064, 8.927, 7.259], [-2.058, 8.752, 7.387], [-0.012, 5.982, 9.133], [0.084, 11.904, 9.294], [2.112, 7.321, 9.35], [-2.039, 7.357, 9.656], [0.988, 4.232, 10.937], [-0.37, 10.207, 11.129], [1.656, 8.502, 11.692], [0.667, 2.596, 13.004], [0.575, 6.282, 13.158], [0.609, 11.031, 13.249], [-1.25, 4.203, 14.056], [2.455, 4.273, 14.101], [-1.666, 7.132, 14.131], [2.876, 7.175, 14.106], [-1.463, 8.67, 15.482], [-1.514, 2.748, 15.496], [-1.501, 5.695, 15.572], [2.664, 5.703, 15.6], [0.591, 8.684, 15.735], [0.589, 2.743, 15.756], [0.59, 5.719, 15.773], [-3.576, 5.701, 15.807], [-1.476, 4.224, 17.214], [-1.494, 7.183, 17.22], [2.667, 7.188, 17.216], [2.652, 4.234, 17.22], [0.586, 7.216, 17.154], [0.588, 10.121, 17.166], [0.589, 4.231, 17.182], [0.59, 1.264, 17.193], [0.588, 2.747, 18.775], [0.587, 5.706, 18.787], [0.588, 8.666, 18.781], [-3.567, 5.708, 18.793], [2.661, 5.708, 18.746], [-1.493, 2.748, 18.75], [-1.491, 5.707, 18.743], [-1.491, 8.666, 18.744], [-1.493, 4.227, 20.289], [-1.489, 7.189, 20.29], [2.663, 4.226, 20.291], [2.662, 7.188, 20.289], [0.587, 7.189, 20.317], [0.588, 10.147, 20.319], [0.588, 1.266, 20.321], [0.588, 4.23, 20.322]]}}, {"contact_face": "(100)", "contact_strains_percent": [1.8, -3.3], "area_angstrom2": 73.8, "formula": "C51As36Ga18In18Ti59", "electron_barrier_eV": -0.29, "hole_barrier_eV": 0.81, "interface_energy_J_per_m2": 1.31, "k_mesh": [4, 2, 1], "largest_force_eV_per_angstrom": 0.077, "relaxation_settled": true, "thickest_mixed_layer_angstrom": 1.1, "contact_atoms": 110, "contact_atoms_over_3.6_angstrom_from_the_semiconductors": 80, "structure_from_the_learned_potential": {"lattice_angstrom": [[0.0, 5.92, 0.0], [-12.462, 0.0, 0.0], [2.106, -2.645, 40.385]], "species": ["Ti", "Ti", "Ti", "C", "Ti", "Ti", "C", "C", "C", "Ti", "C", "Ti", "C", "Ti", "C", "C", "Ti", "Ti", "Ti", "Ti", "Ti", "C", "Ti", "Ti", "Ti", "C", "C", "C", "C", "C", "As", "As", "Ga", "Ti", "Ga", "Ga", "As", "In", "As", "As", "As", "In", "In", "Ga", "Ga", "Ga", "As", "As", "As", "As", "In", "As", "In", "As", "In", "Ga", "As", "Ga", "As", "Ga", "As", "As", "In", "As", "In", "As", "In", "Ga", "As", "Ga", "As", "Ga", "As", "As", "In", "As", "In", "As", "In", "Ga", "As", "Ga", "As", "Ga", "As", "As", "As", "In", "In", "As", "In", "Ga", "As", "Ga", "As", "As", "Ga", "As", "In", "In", "Ti", "In", "Ti", "As", "As", "C", "C", "C", "C", "C", "Ti", "Ti", "Ti", "Ti", "Ti", "Ti", "Ti", "Ti", "C", "C", "C", "C", "C", "Ti", "Ti", "C", "Ti", "Ti", "C", "C", "Ti", "Ti", "Ti", "Ti", "C", "C", "C", "C", "C", "C", "C", "C", "Ti", "Ti", "Ti", "Ti", "Ti", "Ti", "Ti", "Ti", "C", "C", "C", "C", "C", "C", "C", "C", "Ti", "Ti", "Ti", "Ti", "Ti", "Ti", "Ti", "Ti", "C", "C", "C", "C", "C", "C", "C", "C", "Ti", "Ti", "Ti", "Ti", "Ti", "Ti", "Ti", "Ti"], "cartesian_positions_angstrom": [[-6.463, 2.655, -15.894], [-9.562, 2.66, -15.88], [-3.338, 5.618, -15.801], [-1.785, 4.143, -15.761], [-0.236, 5.626, -15.778], [-3.352, 2.651, -15.778], [-1.785, 1.172, -15.733], [-4.916, 4.125, -15.717], [-4.917, 1.181, -15.715], [-0.22, 2.662, -15.759], [-11.115, 1.19, -15.715], [-6.459, 5.616, -15.746], [-11.112, 4.13, -15.708], [-9.562, 5.619, -15.746], [-8.017, 1.203, -15.671], [-8.016, 4.106, -15.661], [-1.8, 4.128, -13.711], [-4.817, 4.16, -13.654], [-11.191, 4.209, -13.649], [-11.212, 1.15, -13.665], [-4.81, 1.14, -13.631], [-3.351, 2.661, -13.615], [-7.992, 1.095, -13.592], [-1.823, 1.21, -13.606], [-7.984, 4.221, -13.575], [-6.505, 5.611, -13.564], [-0.206, 5.63, -13.559], [-0.241, 2.685, -13.503], [-9.53, 5.61, -13.488], [-3.37, 5.606, -13.463], [-6.39, 2.624, -12.256], [-9.789, 2.617, -11.972], [-2.868, 4.997, -11.476], [-0.088, 2.831, -11.49], [-9.695, 5.884, -11.441], [-12.289, 5.761, -11.402], [-1.849, 1.265, -10.914], [-6.345, 3.082, -9.624], [-8.372, 4.83, -9.456], [-4.198, 4.589, -9.391], [-12.422, 4.363, -9.262], [-10.166, 2.953, -9.293], [-2.214, 2.998, -8.946], [-4.23, 5.931, -7.279], [-8.26, 5.946, -7.256], [-12.402, 5.878, -7.255], [-6.253, 1.48, -7.421], [-10.348, 1.335, -7.278], [-2.068, 1.216, -7.129], [-8.308, 4.557, -5.193], [-10.385, 2.96, -5.193], [-4.154, 4.557, -5.193], [-6.231, 2.96, -5.193], [-12.462, 4.557, -5.193], [-2.077, 2.96, -5.193], [-8.308, 0.0, -3.116], [-10.385, 1.363, -3.116], [-4.154, 0.0, -3.116], [-6.231, 1.363, -3.116], [-12.462, 0.0, -3.116], [-2.077, 1.363, -3.116], [-8.308, 4.557, -1.038], [-10.385, 2.96, -1.038], [-4.154, 4.557, -1.038], [-6.231, 2.96, -1.038], [-12.462, 4.557, -1.038], [-2.077, 2.96, -1.038], [-8.308, 0.0, 1.038], [-10.385, 1.363, 1.038], [-4.154, 0.0, 1.038], [-6.231, 1.363, 1.038], [-12.462, 0.0, 1.038], [-2.077, 1.363, 1.038], [-8.308, 4.557, 3.116], [-10.385, 2.96, 3.116], [-4.154, 4.557, 3.116], [-6.231, 2.96, 3.116], [-12.462, 4.557, 3.116], [-2.077, 2.96, 3.116], [-8.308, 0.0, 5.193], [-10.385, 1.363, 5.193], [-4.154, 0.0, 5.193], [-6.231, 1.363, 5.193], [-12.462, 0.0, 5.193], [-2.077, 1.363, 5.193], [-12.46, 4.485, 7.164], [-8.249, 4.584, 7.283], [-10.292, 3.016, 7.195], [-2.164, 3.007, 7.24], [-4.202, 4.626, 7.428], [-6.219, 2.938, 7.279], [-12.387, 6.0, 9.046], [-10.316, 1.37, 9.286], [-8.293, 5.68, 9.511], [-2.052, 1.352, 9.366], [-6.363, 1.393, 9.398], [-4.244, 6.02, 9.58], [-12.191, 4.406, 10.921], [-9.897, 3.038, 11.373], [-2.141, 3.112, 11.409], [-10.185, 5.935, 11.515], [-6.968, 2.807, 11.584], [-1.641, 5.956, 11.657], [-4.195, 5.879, 12.212], [-7.524, 5.927, 12.67], [-1.254, 5.942, 13.634], [-10.605, 5.952, 13.646], [-10.64, 2.978, 13.721], [-4.282, 2.953, 13.736], [-1.243, 2.967, 13.761], [-5.751, 4.356, 13.736], [-12.179, 4.455, 13.772], [-5.698, 1.511, 13.799], [-9.21, 1.525, 13.829], [-9.217, 4.455, 13.85], [-12.175, 1.526, 13.859], [-2.742, 4.392, 13.871], [-2.727, 1.553, 13.869], [-5.917, 4.465, 15.816], [-5.912, 1.481, 15.846], [-9.008, 1.498, 15.861], [-9.013, 4.458, 15.868], [-12.148, 4.463, 15.897], [-1.252, 5.932, 15.949], [-10.599, 5.939, 15.947], [-12.147, 1.491, 15.909], [-4.345, 2.977, 15.951], [-7.454, 5.936, 15.97], [-2.801, 1.477, 15.93], [-2.802, 4.466, 15.932], [-10.597, 2.984, 15.974], [-1.235, 2.98, 15.98], [-7.452, 2.977, 16.006], [-4.35, 5.931, 16.067], [-1.236, 5.933, 18.102], [-10.579, 5.935, 18.089], [-7.467, 5.932, 18.06], [-4.358, 5.931, 18.099], [-1.235, 2.973, 18.104], [-10.58, 2.974, 18.09], [-7.466, 2.973, 18.069], [-4.358, 2.972, 18.098], [-12.142, 1.493, 18.11], [-9.034, 1.494, 18.109], [-5.907, 1.501, 18.118], [-2.785, 1.501, 18.126], [-12.142, 4.462, 18.108], [-9.035, 4.461, 18.11], [-5.909, 4.448, 18.117], [-2.784, 4.449, 18.128], [-12.138, 4.452, 20.28], [-9.022, 4.452, 20.275], [-5.914, 4.452, 20.277], [-2.796, 4.452, 20.288], [-12.138, 1.493, 20.278], [-9.022, 1.492, 20.275], [-5.913, 1.49, 20.28], [-2.796, 1.491, 20.287], [-10.583, 5.935, 20.279], [-7.471, 5.935, 20.273], [-4.351, 5.934, 20.285], [-1.231, 5.935, 20.281], [-10.582, 2.976, 20.278], [-7.47, 2.975, 20.281], [-4.352, 2.974, 20.282], [-1.232, 2.976, 20.286], [-10.576, 2.972, 22.466], [-7.464, 2.971, 22.479], [-4.36, 2.969, 22.474], [-1.237, 2.97, 22.469], [-10.578, 5.932, 22.465], [-7.466, 5.931, 22.47], [-4.356, 5.929, 22.471], [-1.236, 5.93, 22.461], [-9.034, 4.449, 22.448], [-5.912, 4.435, 22.439], [-2.785, 4.444, 22.448], [-12.135, 4.46, 22.453], [-9.032, 1.501, 22.447], [-5.912, 1.51, 22.44], [-2.786, 1.5, 22.446], [-12.134, 1.49, 22.446]]}, "structure_relaxed_in_r2scan": {"lattice_angstrom": [[0.0, 5.92, 0.0], [-12.462, 0.0, 0.0], [2.078, -2.644, 40.375]], "species": ["Ti", "Ti", "Ti", "C", "Ti", "Ti", "C", "C", "C", "Ti", "C", "Ti", "C", "Ti", "C", "C", "Ti", "Ti", "Ti", "Ti", "Ti", "C", "Ti", "Ti", "Ti", "C", "C", "C", "C", "C", "As", "As", "Ga", "Ti", "Ga", "Ga", "As", "In", "As", "As", "As", "In", "In", "Ga", "Ga", "Ga", "As", "As", "As", "As", "In", "As", "In", "As", "In", "Ga", "As", "Ga", "As", "Ga", "As", "As", "In", "As", "In", "As", "In", "Ga", "As", "Ga", "As", "Ga", "As", "As", "In", "As", "In", "As", "In", "Ga", "As", "Ga", "As", "Ga", "As", "As", "As", "In", "In", "As", "In", "Ga", "As", "Ga", "As", "As", "Ga", "As", "In", "In", "Ti", "In", "Ti", "As", "As", "C", "C", "C", "C", "C", "Ti", "Ti", "Ti", "Ti", "Ti", "Ti", "Ti", "Ti", "C", "C", "C", "C", "C", "Ti", "Ti", "C", "Ti", "Ti", "C", "C", "Ti", "Ti", "Ti", "Ti", "C", "C", "C", "C", "C", "C", "C", "C", "Ti", "Ti", "Ti", "Ti", "Ti", "Ti", "Ti", "Ti", "C", "C", "C", "C", "C", "C", "C", "C", "Ti", "Ti", "Ti", "Ti", "Ti", "Ti", "Ti", "Ti", "C", "C", "C", "C", "C", "C", "C", "C", "Ti", "Ti", "Ti", "Ti", "Ti", "Ti", "Ti", "Ti"], "cartesian_positions_angstrom": [[-6.453, 2.663, -15.875], [-9.552, 2.666, -15.863], [-3.319, 5.629, -15.796], [-1.769, 4.156, -15.745], [-0.233, 5.63, -15.78], [-3.334, 2.66, -15.779], [-1.775, 1.186, -15.738], [-4.893, 4.138, -15.716], [-4.896, 1.191, -15.708], [-0.201, 2.671, -15.778], [-11.111, 1.198, -15.72], [-6.437, 5.623, -15.75], [-11.104, 4.14, -15.711], [-9.558, 5.626, -15.755], [-8.004, 1.208, -15.657], [-8.001, 4.121, -15.659], [-1.79, 4.139, -13.67], [-4.813, 4.16, -13.648], [-11.177, 4.208, -13.637], [-11.208, 1.157, -13.669], [-4.809, 1.14, -13.625], [-3.338, 2.665, -13.618], [-7.984, 1.093, -13.57], [-1.808, 1.225, -13.622], [-7.967, 4.217, -13.575], [-6.476, 5.618, -13.568], [-0.206, 5.646, -13.582], [-0.231, 2.692, -13.502], [-9.519, 5.604, -13.505], [-3.347, 5.608, -13.474], [-6.362, 2.636, -12.268], [-9.765, 2.61, -11.998], [-2.823, 4.996, -11.417], [0.002, 2.738, -11.487], [-9.79, 5.874, -11.443], [-12.357, 5.696, -11.422], [-1.89, 1.285, -10.937], [-6.366, 3.032, -9.648], [-8.38, 4.85, -9.501], [-4.224, 4.588, -9.379], [-12.459, 4.359, -9.196], [-10.198, 2.973, -9.298], [-2.222, 2.991, -8.967], [-4.233, 5.929, -7.279], [-8.272, 5.945, -7.278], [-12.401, 5.902, -7.254], [-6.252, 1.472, -7.397], [-10.346, 1.352, -7.269], [-2.082, 1.224, -7.124], [-8.308, 4.557, -5.193], [-10.385, 2.96, -5.193], [-4.154, 4.557, -5.193], [-6.231, 2.96, -5.193], [-12.462, 4.557, -5.193], [-2.077, 2.96, -5.193], [-8.308, 0.0, -3.116], [-10.385, 1.363, -3.116], [-4.154, 0.0, -3.116], [-6.231, 1.363, -3.116], [-12.462, 0.0, -3.116], [-2.077, 1.363, -3.116], [-8.308, 4.557, -1.038], [-10.385, 2.96, -1.038], [-4.154, 4.557, -1.038], [-6.231, 2.96, -1.038], [-12.462, 4.557, -1.038], [-2.077, 2.96, -1.038], [-8.308, 0.0, 1.038], [-10.385, 1.363, 1.038], [-4.154, 0.0, 1.038], [-6.231, 1.363, 1.038], [-12.462, 0.0, 1.038], [-2.077, 1.363, 1.038], [-8.308, 4.557, 3.116], [-10.385, 2.96, 3.116], [-4.154, 4.557, 3.116], [-6.231, 2.96, 3.116], [-12.462, 4.557, 3.116], [-2.077, 2.96, 3.116], [-8.308, 0.0, 5.193], [-10.385, 1.363, 5.193], [-4.154, 0.0, 5.193], [-6.231, 1.363, 5.193], [-12.462, 0.0, 5.193], [-2.077, 1.363, 5.193], [-12.418, 4.473, 7.144], [-8.217, 4.577, 7.269], [-10.253, 2.995, 7.223], [-2.135, 3.024, 7.24], [-4.174, 4.637, 7.39], [-6.181, 2.925, 7.298], [-12.343, 5.938, 9.064], [-10.283, 1.305, 9.271], [-8.175, 5.678, 9.525], [-1.958, 1.339, 9.302], [-6.246, 1.374, 9.403], [-4.12, 5.936, 9.628], [-12.198, 4.381, 10.94], [-9.884, 2.981, 11.377], [-2.159, 3.062, 11.384], [-10.086, 5.865, 11.512], [-6.876, 2.937, 11.531], [-1.782, 5.887, 11.606], [-4.264, 5.869, 12.323], [-7.58, 5.939, 12.619], [-1.271, 5.957, 13.602], [-10.618, 5.965, 13.665], [-10.66, 2.99, 13.744], [-4.306, 2.965, 13.784], [-1.256, 2.981, 13.779], [-5.803, 4.379, 13.735], [-12.202, 4.474, 13.758], [-5.767, 1.544, 13.794], [-9.234, 1.53, 13.84], [-9.227, 4.45, 13.845], [-12.199, 1.522, 13.847], [-2.768, 4.396, 13.867], [-2.749, 1.559, 13.858], [-5.936, 4.47, 15.853], [-5.93, 1.49, 15.862], [-9.035, 1.51, 15.879], [-9.038, 4.465, 15.88], [-12.171, 4.474, 15.91], [-1.274, 5.938, 15.969], [-10.623, 5.936, 15.958], [-12.17, 1.508, 15.901], [-4.364, 2.986, 15.986], [-7.478, 5.944, 16.007], [-2.817, 1.488, 15.93], [-2.817, 4.474, 15.937], [-10.625, 2.99, 15.988], [-1.246, 2.991, 15.99], [-7.475, 2.985, 16.026], [-4.377, 5.94, 16.061], [-1.25, 5.945, 18.106], [-10.597, 5.946, 18.094], [-7.488, 5.942, 18.08], [-4.371, 5.941, 18.105], [-1.254, 2.982, 18.107], [-10.597, 2.983, 18.097], [-7.486, 2.983, 18.083], [-4.374, 2.983, 18.11], [-12.16, 1.499, 18.126], [-9.052, 1.501, 18.133], [-5.926, 1.508, 18.143], [-2.803, 1.507, 18.137], [-12.159, 4.469, 18.115], [-9.05, 4.468, 18.136], [-5.926, 4.458, 18.141], [-2.807, 4.457, 18.14], [-12.154, 4.461, 20.28], [-9.04, 4.463, 20.276], [-5.926, 4.463, 20.285], [-2.808, 4.463, 20.288], [-12.154, 1.506, 20.277], [-9.039, 1.503, 20.279], [-5.926, 1.501, 20.285], [-2.809, 1.5, 20.286], [-10.597, 5.942, 20.282], [-7.484, 5.944, 20.28], [-4.367, 5.942, 20.282], [-1.252, 5.94, 20.28], [-10.601, 2.985, 20.285], [-7.485, 2.983, 20.29], [-4.366, 2.981, 20.29], [-1.246, 2.984, 20.286], [-10.591, 2.984, 22.459], [-7.477, 2.982, 22.476], [-4.373, 2.981, 22.47], [-1.252, 2.98, 22.465], [-10.596, 5.944, 22.456], [-7.482, 5.942, 22.474], [-4.368, 5.94, 22.479], [-1.249, 5.942, 22.452], [-9.044, 4.457, 22.438], [-5.925, 4.446, 22.428], [-2.802, 4.454, 22.438], [-12.151, 4.47, 22.443], [-9.046, 1.509, 22.439], [-5.926, 1.517, 22.43], [-2.801, 1.508, 22.436], [-12.154, 1.5, 22.438]]}}], "notes_on_the_results": {"notes": ["in cell 2 the two interfaces together are rich in the semiconductor's anions, as the search could choose among a face's endings and add atoms; a real contact with fewer to draw on could have another barrier", "at electron barriers under 0.17 eV the Fermi level is inside r²SCAN's own conduction band, whose electrons may hold the barrier up", "the search could add or remove atoms at the chemical potentials given, as if from a reservoir, and the interface energy includes what that gained; had the two crystals been their only source, with pure elements left over or the alloy's proportions shifted, the same cells would give 2.01 J/m², or less if those elements reacted in turn", "the calculated gap is 0.2 to 0.4 eV narrower than the measured one"]}, "run_times": ["structure search with the learned potential PET-MAD, 4 runs (106 to 222 atoms): 426 to 1,003 s each on 16 vCPUs (AMD EPYC, Intel Xeon).", "r²SCAN relaxation in our DFT code (222 atoms): 669 s on 60 vCPUs (Intel Xeon).", "r²SCAN single point in our DFT code (222 atoms): 581 s on 60 vCPUs (Intel Xeon).", "r²SCAN relaxation in our DFT code, 2 runs (106 to 182 atoms): 141 to 370 s each on 16 vCPUs (AMD EPYC, Intel Xeon).", "r²SCAN single point in our DFT code, 2 runs (106 to 182 atoms): 119 to 183 s each on 16 vCPUs (AMD EPYC)."]}